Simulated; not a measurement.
{"formula": "Rh2GaSn", "space_group": "P4/mmm", "property": "relaxed structure and formation energy", "method": {"name": "r²SCAN", "program": "dft", "known_error": "On alloys and other crystals with few anions or none in our tests, it missed measured formation enthalpies by 0.05 eV per atom and volumes by 1.5% on average. Its competing phases and elements may have used any of our builds. Put on one zero, their energies agreed within 0.13 meV per atom in nine of ten, but about one magnetic run in fifty ended in another state."}, "notes": ["A learned potential took the relaxation's first steps, and DFT finished it. No distortion of lower symmetry was looked for, except any that an order of spins or orbitals brings, so the crystal may be unstable against one.", "The values with spin–orbit coupling rest on a further run, with no atom moved. All the others leave it out.", "The hull is built from a list of measured and predicted phases of these elements, in the same method. Most of those were relaxed by a learned potential and then loosely by DFT, which in a few left the potential's cell as it was.", "In our tests the cohesive energies of 22 transition metals missed by 0.4 eV per atom on average, and a compound carries its elements' errors in proportion.", "The states at the Fermi level are averaged over about 0.1 eV.", "The formation energy is relative to fcc Rh, α-Ga and grey Sn.", "Our list of phases has no other structure of this formula, so none was compared.", "r²SCAN puts grey tin, the reference for Sn, about 0.1 eV per atom too far below white tin, the metal (against the real difference in Mehl et al., arXiv:2010.07168). So a metal's formation energy can be about 0.1 eV too high for each Sn atom, as our fit to measured intermetallics also finds, with a wide scatter. That changes its energy above the hull only where elemental Sn is a competing phase."], "values": {"formation_energy_eV_per_atom": -0.491, "energy_above_hull_meV_per_atom": 117, "cohesive_energy_eV_per_atom": 4.74, "band_gap_eV": 0.0, "states_at_fermi_level_per_eV_per_atom": 0.35, "unenhanced_sommerfeld_coefficient_mJ_per_K2_per_mol_of_atoms": 0.82, "density_g_per_cm3": 10.72, "volume_Å3_per_atom": 15.26, "magnetic_order": "none", "formation_energy_with_spin_orbit_eV_per_atom": -0.486, "band_gap_with_spin_orbit_eV": 0.0, "states_at_fermi_level_with_spin_orbit_per_eV_per_atom": 0.35, "dimensions_of_bonding": 3, "is_polar": false, "nearest_neighbours_Å": {"Rh–Ga": 2.62, "Rh–Sn": 2.82}, "neighbours": {"Rh": "4 Ga at 2.62 Å, 4 Sn at 2.82 Å and 5 Rh (4 at 3.01 and 1 at 3.06 Å)", "Ga": "8 Rh at 2.62 Å and 4 Ga at 3.01 Å", "Sn": "8 Rh at 2.82 Å and 4 Sn at 3.01 Å"}, "shortest_distances_of_other_pairs_Å": {"Ga–Sn": 3.37}, "lowest_mixture_of_other_formulas": [{"formula": "RhGa", "space_group": "Pm-3m", "share_of_atoms": 0.5, "formation_energy_eV_per_atom": -0.727, "structure_is_from": "the Materials Project"}, {"formula": "RhSn", "space_group": "Pnma", "share_of_atoms": 0.5, "formation_energy_eV_per_atom": -0.488, "structure_is_by_analogy": true}], "energy_above_that_mixture_meV_per_atom": 117}, "structure": {"cell": {"a": 3.007, "c": 6.75}, "sites": [["Rh", "2g", 0, 0, 0.2267], ["Ga", "1c", 0.5, 0.5, 0], ["Sn", "1d", 0.5, 0.5, 0.5]], "relaxed_in": "r²SCAN", "before_relaxation": {"source": "a calculated one from the Alexandria database", "space_group": "P4/mmm", "cell": {"a": 3.04, "c": 6.813}, "sites": [["Rh", "2g", 0, 0, 0.2271], ["Ga", "1c", 0.5, 0.5, 0], ["Sn", "1d", 0.5, 0.5, 0.5]]}}, "notes_on_the_results": {"notes": ["The RhSn in the mixture lies 27 meV per atom below a measured form, which is in space group P2_13 (COD 1538742).", "No lower state came from starting with parallel spins."]}, "run_times": {"relaxation_and_ground_state": ["The learned potential PET-MAD, first guess at the structure, which DFT may not use (4 atoms): 10 s on 4 vCPUs (AMD EPYC).", "r²SCAN single point, 4 runs (4 atoms): from 6 s (144 k-points, spin-polarised) to 7 s (512 k-points, light settings) on 4 vCPUs, summing to 25 s.", "r²SCAN relaxation (4 atoms, 576 k-points, 5 steps): 18 s on 4 vCPUs (Intel Xeon).", "r²SCAN relaxation (4 atoms, 3,388 k-points, 5 steps): 13 s on 16 vCPUs (Intel Xeon).", "r²SCAN single point with band energies (4 atoms, 648 k-points, bands at 325 k-points): 15 s on 4 vCPUs (Intel Xeon).", "r²SCAN single point with density of states (4 atoms, 2,250 k-points): 30 s on 4 vCPUs (Intel Xeon).", "r²SCAN+SOC single point with density of states (4 atoms, 2,250 k-points): 23 s on 16 vCPUs (Intel Xeon).", "Together these used 16 vCPU-minutes."]}}